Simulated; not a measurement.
{"step": "Ti(N(CH3)2)Cl2* → Ti(N(CH3)2)Cl* + Cl*", "face": "C54-TiSi₂(131)", "about": "Part of a network of reactions for the thermal atomic layer deposition of TiSi2 on itself. The slab was cut from the crystal at rev-vdW-DF2's lattice (a = 4.805, b = 8.267, c = 8.541 Å), and is 7.5 Å thick, with its lowest 50% of atoms held and Si and Ti outermost. In rev-vdW-DF2 its surface energy is 10% above that of the lowest face that was tried, (111), at chemical potentials midway between those of the film's equilibria with its two neighbouring solids. In rev-vdW-DF2's tests of this slab with Cl, CO and an adatom, a finer k-mesh than the energies' moved an energy of adsorption by up to 0.01 eV (0.8%), a wider cell (where the site was the same) by 0.008 eV (0.5%), and more held layers by 0.01 eV (0.7%), where the percentages are of those energies' mean size. By rev-vdW-DF2's static energies this ending would take up more Si even at the film's Si-poor limit, so a lone fragment here binds to a face that would probably be partly covered. The film is taken to be this form of the crystal, though it may grow in another, or be amorphous.", "method": "Plane-wave PAW DFT in our DFT code. rev-vdW-DF2 made the structures and vibrations, from starts that learned potentials proposed, and r²SCAN+rVV10, optB88-vdW and RPBE are single points on those structures. optB88-vdW is close kin to rev-vdW-DF2, so their agreement shows little, and RPBE has no dispersion, so it binds large fragments too weakly. A star marks what is adsorbed. Each fragment is alone in its cell on a clean face, where a film that grows is crowded and rough. Energies are electronic, with no zero-point energy unless they say so. The slab is Ti24Si48, with its lowest 36 atoms held, in a cell of 1.11 nm² by 25 Å, with a dipole correction. Its k-mesh is 2×2 shifted for structures and 3×3 shifted for energies, which are extrapolated from a Gaussian smearing of 0.2 eV. Each energy had a search for lower electronic states. rev-vdW-DF2's also tested for a magnet, and the other methods have spin only where it found one. Wavenumbers are with the slab held still, so by the reduced mass the stretch of a bond to one of its atoms is too low, by up to about half where that atom is much the lighter. Reactants and products are each at their lowest found, and apart, from runs that aren't among those timed here. Atoms count as bonded within 1.22 times the sum of their covalent radii plus 0.1 Å, and hollows of different stacking aren't told apart.", "search": "The learned potential PET-MAD began 18 scans and 40 guesses with the bonds half made, and refined the lowest, which it also tried at 24 other places. Another learned potential climbed from 32 copies of the lowest tops. DFT tried 4 of the lowest paths, and a lower one may exist. Moves between sites and conformers are taken to be faster than the step. One calculator jumped between all these structures, which is the likely cause of any warning on its trajectory's energy.", "known_errors": ["Against 15 barriers of small molecules on Ru, Rh, Ir and NiAl, derived from measurements (three are those of functionals that match molecular beams, one of them RPBE), the mean absolute error was 0.41 eV (46% of the mean size) in rev-vdW-DF2, 0.50 (55%) in r²SCAN+rVV10, 0.35 (39%) in optB88-vdW and 0.16 (18%) in RPBE. On average rev-vdW-DF2 put the 7 from the gas 0.56 eV (77%) too low, the 5 splittings on the surface 0.29 eV (31%) too low and the 3 recombinations 0.28 eV (22%) too high. In rev-vdW-DF2, 29 differences between them of over 0.2 eV (0.87 on average) were 58% off, and 86% had the right sign. So rev-vdW-DF2 missed our pass mark (0.2 eV and 25%, with differences under 50% off and 85% right in sign). RPBE met it. Trends between faces are barely tested. No measured case had a halogen, a precursor or a large ligand, or was on Mo or a silicide.", "In all 26 whole reactions that were checked against tabulated enthalpies (of metal halides, carbonyls and RuO₄), all four methods put the way from the gaseous precursor to the film too far uphill, by a mean 1.6 to 1.9 eV a molecule (47% to 57% of the mean size). Their spread doesn't show this error, and how it's shared among the steps is unknown.", "A random 162 steps were searched again on PET-MAD alone, about three times as hard and from another seed. In rev-vdW-DF2 its top was over 0.1 eV lower (about 14% of a typical barrier) in 24, and that much higher in 11. Only 10 of the lower ones were converged saddles that lead to the products, and those were at most 0.5 eV lower.", "As a test of the program alone, VASP made r²SCAN+rVV10 single points on the same structures for 1099 steps of smaller fragments without spin. Its barriers differed from our DFT code's by a mean 0.004 eV (0.6% of their mean size), and by at most 0.03."], "outcome": "The top is a saddle that was converged on DFT's forces, with a negative curvature along its mode. DFT relaxations from its two sides gave the structures before and after it. Those could stop at 0.05 eV/Å, so either may be a shelf and no true minimum.", "top_above_the_reactants_eV": {"rev-vdW-DF2": 0.87, "r²SCAN+rVV10": 0.95, "optB88-vdW": 0.85, "RPBE": 0.79, "range": "0.16 eV, 18% of their mean size (0.10 eV without RPBE)"}, "reaction_energy_eV": {"rev-vdW-DF2": 0.01, "r²SCAN+rVV10": 0.06, "optB88-vdW": -0.02, "RPBE": -0.09, "range": "0.15 eV, of values near zero (0.08 eV without RPBE)", "signs": "differ, but only by RPBE's"}, "rates": {"about": "By transition-state theory, at kT/h over the highest in free energy of the top and the two sides, with no tunnelling, diffusion or count of equivalent paths. Where two fragments meet, a constant is per site, and is to be multiplied by both coverages. The adsorbate's atoms vibrate harmonically on a rigid slab, with imaginary modes and those under 50 cm⁻¹ raised to that, which understates the entropy of what is loosely bound.", "°C": [200, 300, 400], "forward": {"rev-vdW-DF2_zero_point_change_to_the_top_eV": -0.02, "rev-vdW-DF2_prefactor_over_the_top_at_300_°C_per_s": "9.9e+12", "log10_rate_constant_per_s": {"rev-vdW-DF2": [3.8, 5.5, 6.6], "r²SCAN+rVV10": [3.0, 4.7, 6.0], "optB88-vdW": [4.1, 5.7, 6.8], "RPBE": [4.7, 6.2, 7.2], "range": [1.7, 1.5, 1.2], "range_without_RPBE": [1.1, 1.0, 0.8]}}, "backward": {"rev-vdW-DF2_zero_point_change_to_the_top_eV": -0.01, "rev-vdW-DF2_prefactor_over_the_top_at_300_°C_per_s": "3.4e+12", "log10_rate_constant_per_s": {"rev-vdW-DF2": [3.4, 5.0, 6.1], "r²SCAN+rVV10": [3.2, 4.8, 6.0], "optB88-vdW": [3.4, 5.0, 6.1], "RPBE": [3.2, 4.9, 6.0], "range": [0.2, 0.2, 0.1], "range_without_RPBE": [0.2, 0.2, 0.1]}}}, "in_rev-vdW-DF2": {"apart": {"Ti(N(CH3)2)Cl2*": "Ti to 3 Si and 2 Ti; N to 1 Ti; C to 1 Ti; Cl to 1 Ti", "Ti(N(CH3)2)Cl*": "Ti to 3 Si and 2 Ti; N to 1 Ti; Cl to 1 Ti", "Cl*": "Cl to 1 Ti"}, "along_the_path": {"before": {"eV_against_the_top_on_the_structures_mesh": -0.85, "parting_Ti1–Cl11_Å": 2.41, "bonded": "Ti to 3 Si and 2 Ti; N to 1 Ti; Cl to 1 Ti"}, "top": {"eV_against_the_top_on_the_structures_mesh": 0.0, "parting_Ti1–Cl11_Å": 3.93, "bonded": "Ti to 3 Si and 2 Ti; N to 1 Ti; Cl to 1 Ti"}, "after": {"eV_against_the_top_on_the_structures_mesh": -0.18, "parting_Ti1–Cl11_Å": 4.43, "bonded": "Ti to 3 Si and 2 Ti; N to 1 Ti; Cl to 2 Ti; Cl to 1 Ti"}}, "at_the_top": {"bonds_to_the_slab_Å": {"Ti1–Si(s)": [2.52, 2.64, 2.74], "Ti1–Ti(s)": [2.94, 3.17], "N6–Ti(s)": [2.1], "Cl11–Ti(s)": [2.31]}, "own_bonds_Å": {"Ti1–C2": 2.6, "Ti1–N6": 2.05, "C2–N6": 1.47, "N6–C7": 1.48, "Ti1–Cl12": 2.24}, "bader_charge_e": -0.29, "bader_charges_e": {"Ti1": 1.46, "C2": 0.26, "N6": -1.18, "C7": 0.29, "Cl11": -0.63, "Cl12": -0.61}, "work_function_eV": {"clean": 4.38, "with_it": 4.52}, "d_band_centre_of_the_bonded_atoms_when_clean_eV": 0.95, "largest_move_of_a_slab_atom_Å": 0.23, "wavenumbers_cm-1": "45i 46 52 69 85 99 126 150 156 183 195 210 243 264 283 387 431 487 859 1029 1056 1091 1108 1194 1379 1389 1410 1425 1440 1462 2767 2900 2908 2954 2981 2997", "structure_Å": "Ti1 0.00 0.00 1.59; C2 2.16 -0.80 2.79; H3 3.17 -1.21 2.58; H4 1.46 -1.59 2.42; H5 2.01 -0.71 3.88; N6 1.92 0.47 2.10; C7 2.27 1.64 2.94; H8 3.35 1.64 3.18; H9 2.03 2.57 2.41; H10 1.70 1.62 3.88; Cl11 -1.19 -3.73 1.96; Cl12 -1.28 -0.01 3.42; Si(s) 0.91 -1.21 -0.57; Si(s) -1.83 0.05 -0.44; Si(s) -0.19 1.98 0.05; Ti(s) 2.40 0.80 0.08; Ti(s) -1.27 -2.45 0.04"}}, "run_times": ["a search for a fragment's poses with the learned potential PET-MAD (84 atoms): 1,414 s on 16 vCPUs (Intel Xeon).", "a search for a step's saddles with the learned potential PET-MAD (84 atoms): 869 s on 16 vCPUs (Intel Xeon).", "rev-vdW-DF2 search for a saddle and its ends in our DFT code, with the learned potential PET-MAD choosing the steps, 2 runs (84 atoms): 690 to 734 s each on 16 vCPUs (AMD EPYC, Intel Xeon).", "rev-vdW-DF2 relaxation of a slab in our DFT code (72 atoms): 31 s on 16 vCPUs (AMD EPYC).", "rev-vdW-DF2 single point on a slab in our DFT code, with a search for lower electronic states, 3 runs (72 to 84 atoms): 14 to 344 s each on 16 vCPUs (AMD EPYC).", "r²SCAN+rVV10 single point on a slab in our DFT code, with a search for lower electronic states, 2 runs (72 to 84 atoms): 104 to 139 s each on 16 vCPUs (AMD EPYC).", "optB88-vdW single point on a slab in our DFT code, with a search for lower electronic states, 2 runs (72 to 84 atoms): 31 to 43 s each on 16 vCPUs (AMD EPYC).", "RPBE single point on a slab in our DFT code, with a search for lower electronic states, 2 runs (72 to 84 atoms): 33 to 40 s each on 16 vCPUs (Intel Xeon).", "searches for saddles and their ends with a learned potential, and not DFT (84 atoms): 29 s on one shared H100.", "rev-vdW-DF2 force constants of an adsorbate by finite differences in our DFT code, 2 runs (84 atoms): 526 to 637 s each on 16 vCPUs (AMD EPYC, Intel Xeon)."]}